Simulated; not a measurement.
{"formula": "MgIn5", "space_group": "C2/m", "property": "relaxed structure and formation energy", "method": {"name": "r²SCAN", "program": "dft", "known_error": "On alloys and other crystals with few anions or none in our tests, it missed measured formation enthalpies by 0.05 eV per atom and volumes by 1.5% on average. Its competing phases and elements may have used any of our builds. Put on one zero, their energies agreed within 0.13 meV per atom in nine of ten, but about one magnetic run in fifty ended in another state."}, "notes": ["The hull is built from a list of measured and predicted phases of these elements, in the same method. Most of those were relaxed by a learned potential and then loosely by DFT, which in a few left the potential's cell as it was.", "The states at the Fermi level are averaged over about 0.1 eV.", "A label such as In1 counts that element's sites, in the structure's order.", "The formation energy is relative to hcp Mg and tetragonal In."], "structure": {"cell": {"a": 10.703, "b": 3.327, "c": 9.248, "beta": 113.79}, "sites": [["Mg", "2a", 0, 0, 0], ["In", "2c", 0, 0, 0.5], ["In", "4i", 0.3301, 0, 0.6753], ["In", "4i", 0.3388, 0, 0.1592]], "relaxed_in": "r²SCAN", "before_relaxation": {"source": "a calculated one from the Alexandria database", "space_group": "Cm", "cell": {"a": 12.107, "b": 3.442, "c": 7.854, "beta": 107.13}, "sites": [["Mg", "2a", 0, 0, 0], ["In", "2a", 0.0475, 0, 0.5993], ["In", "2a", 0.3331, 0, 0.6819], ["In", "2a", 0.3932, 0, 0.2569], ["In", "2a", 0.6791, 0, 0.3365], ["In", "2a", 0.7093, 0, 0.9376]]}}, "values": {"formation_energy_eV_per_atom": -0.035, "energy_above_hull_meV_per_atom": 29, "cohesive_energy_eV_per_atom": 2.32, "band_gap_eV": 0.0, "states_at_fermi_level_per_eV_per_atom": 0.38, "unenhanced_sommerfeld_coefficient_mJ_per_K2_per_mol_of_atoms": 0.9, "density_g_per_cm3": 6.6, "volume_Å3_per_atom": 25.11, "magnetic_order": "none", "dimensions_of_bonding": 3, "is_polar": false, "nearest_neighbours_Å": {"Mg–In": 3.16, "In–In": 3.24}, "neighbours": {"Mg": "10 In (4 at 3.16, 4 at 3.27 and 2 at 3.32 Å) and 2 Mg at 3.33 Å [cuboctahedron]", "In1": "12 In (2 at 3.24, 6 at 3.33 and 4 at 3.36 Å) [cuboctahedron]", "In2": "10 In at 3.24 to 3.43 Å and 2 Mg at 3.27 Å [cuboctahedron]", "In3": "3 Mg (2 at 3.16 and 1 at 3.32 Å) and 9 In at 3.24 to 3.36 Å [cuboctahedron]"}, "lowest_mixture_of_other_formulas": [{"formula": "Mg2In5", "space_group": "P4/mbm", "share_of_atoms": 0.583, "formation_energy_eV_per_atom": -0.096, "structure_is_by_analogy": true}, {"formula": "In", "space_group": "Cmce", "share_of_atoms": 0.417, "formation_energy_eV_per_atom": -0.019, "lies_below_the_elements_reference": true, "structure_is_by_analogy": true}], "energy_above_that_mixture_meV_per_atom": 29}, "notes_on_the_results": {"notes": ["DFT reaches this structure both by itself and after a learned potential has taken the relaxation's first steps. No distortion of lower symmetry was looked for, except any that an order of spins or orbitals brings, so the crystal may be unstable against one.", "The crystal's relaxation began in space group Cm with 6 atoms in the primitive cell, and ended within 0.03 Å of the higher symmetry of space group C2/m.", "Another structure of this formula, one from Alexandria in space group Cmmm, is level with the crystal, and has nearly the same volume.", "No moments survive from a start with parallel spins."]}, "run_times": {"relaxation_and_ground_state": ["The learned potential PET-MAD, first guess at the structure, which DFT may not use (6 atoms): 20 s on 4 vCPUs (AMD EPYC).", "r²SCAN single point, 4 runs (6 atoms): from 17 s (60 k-points, spin-polarised) to 30 s (240 k-points, spin-polarised, light settings) on 4 vCPUs (Intel Xeon), summing to 92 s.", "r²SCAN relaxation, 5 runs (6 atoms): from 28 s (288 k-points, 9 steps) to 68 s (600 k-points, 12 steps) on 16 vCPUs (Intel Xeon), summing to 4.2 min.", "r²SCAN relaxation (6 atoms, 120 k-points, 4 steps): 9 s on 4 vCPUs (AMD EPYC).", "r²SCAN single point with band energies (6 atoms, 288 k-points, bands at 420 k-points): 18 s on 16 vCPUs (Intel Xeon).", "Together these used 81 vCPU-minutes."]}}